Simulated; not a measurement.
{"formula": "SrNiTiS3", "space_group": "P2_1/m", "property": "electric field gradients and quadrupole couplings", "method": {"name": "r²SCAN", "program": "our DFT code", "known_error": "In our tests on 74 crystals, none a known magnet or with a U, 83 quadrupole couplings lay typically 10% from the measured ones, but small ones can be far off, and in four salts with nearly degenerate d orbitals Fe's Mössbauer splittings were mostly 1.6 to 3 times too large."}, "notes": ["The gradients are for atoms at rest. Vzz is the tensor's principal value of largest size. A coupling is the size of eQVzz/h, for the isotope's tabulated quadrupole moment Q (Stone, IAEA, INDC(NDS)-0833, 2021). A site's number counts its element's sites in the structure's order.", "The gradient at Ni is less sure than the known error says. In our repeats of gradients over 0.3 × 10²¹ V/m² that passed our other checks, our DFT code's and VASP's sizes differed by over a quarter at 17 of 48 sites of Ni and 12 of 44 of Ir, against 4% of all others.", "The gradients are those of the magnetic state, whose order, uneven filling of the orbitals or slight distortion can give a site a gradient or an asymmetry that the structure's symmetry forbids. Where it makes a site's atoms differ, the largest is given. An NQR line leaves out the hyperfine field of that order, which would split it.", "The remaining notes are on the crystal's structure and ground state.", "r²SCAN's large moments can open a gap in a chalcogenide or pnictide of Fe, Co or Ni that is really a metal, as FeSe is, though a real gap may also be over twice as wide.", "r²SCAN can choose the wrong magnetic order, or give one to a crystal that really has none."], "caution": "Some of these results are doubtful; see the notes after them.", "structure": {"cell": {"a": 7.673, "b": 3.665, "c": 8.507, "beta": 108.41}, "sites": [["Sr", "2e", 0.2194, 0.25, 0.2523], ["Ni", "2e", 0.0941, 0.25, 0.6012], ["Ti", "2e", 0.6943, 0.25, 0.1725], ["S", "2e", 0.1047, 0.25, 0.8645], ["S", "2e", 0.5429, 0.25, 0.8551], ["S", "2e", 0.7714, 0.25, 0.4632]], "relaxed_in": "r²SCAN", "starting_structure": "a calculated one from the Alexandria database"}, "values": {"sites": {"Sr": {"Vzz_1e21_V_per_m2": 3.48, "asymmetry": 0.95, "isotope": "87Sr", "quadrupole_coupling_size_MHz": 25.7, "highest_NQR_line_MHz": 3.94}, "Ni": {"Vzz_1e21_V_per_m2": 1.71, "asymmetry": 0.77, "isotope": "61Ni", "quadrupole_coupling_size_MHz": 6.71, "highest_NQR_line_MHz": 3.67}, "Ti": {"Vzz_1e21_V_per_m2": -3.51, "asymmetry": 0.56, "Vzz_axis": "along c", "isotope": "49Ti", "quadrupole_coupling_size_MHz": 20.9, "highest_NQR_line_MHz": 4.34}, "S1": {"Vzz_1e21_V_per_m2": -2.48, "asymmetry": 0.98, "isotope": "33S", "quadrupole_coupling_size_MHz": 4.16, "highest_NQR_line_MHz": 2.39}, "S2": {"Vzz_1e21_V_per_m2": -1.76, "asymmetry": 0.2, "isotope": "33S", "quadrupole_coupling_size_MHz": 2.96, "highest_NQR_line_MHz": 1.49}, "S3": {"Vzz_1e21_V_per_m2": -5.2, "asymmetry": 0.2, "isotope": "33S", "quadrupole_coupling_size_MHz": 8.72, "highest_NQR_line_MHz": 4.39}}}, "ground_state": {"method": "r²SCAN", "program": "our DFT code", "energy_above_hull_meV_per_atom": 22, "magnetic_order": "antiferromagnetic"}, "notes_on_the_results": {"notes": ["Where the asymmetry is near 1, Vzz's sign and axis say little.", "The remaining notes are on the crystal's structure and ground state.", "DFT often gives a metal weak moments that the real one lacks, so this one's may not be real."]}, "run_times": {"this_property": ["Our DFT code, r²SCAN single point with electric field gradients, 2 runs (24 atoms, spin-polarised): 69 s (210 k-points) and 2.2 min (432 k-points) on 16 vCPUs (AMD EPYC)."]}}